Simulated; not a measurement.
{"formula": "Rb2SnAs2", "space_group": "Ibam", "property": "Seebeck coefficient against doping and temperature", "of": {"carriers": "holes"}, "method": {"name": "Boltzmann equation at a constant relaxation time, on r²SCAN's bands with spin–orbit coupling and without rVV10", "program": "The DFT code and BoltzTraP2 26.3.1", "known_error": "In our only tests with gaps over 1 eV in r²SCAN, on three oxides and TiCoSb, whose gaps reach 2.2 eV, it fell short of all 14 measured coefficients, typically by a third."}, "notes": ["Each mass is that of one parabolic band with as many holes and the same conductivity or Seebeck coefficient.", "The values without an axis are for grains of all orientations side by side.", "While one sign of carrier conducts, the coefficient depends on how the relaxation time changes with energy, and not on its length. The second set of values has scattering in proportion to the density of states, which in doped crystals missed measurements by more, nearly always falling short, and sometimes had the wrong sign.", "The highest power factor is sought among the dopings of 10¹⁷ to 10²¹ per cm³ that give the coefficient the carriers' own sign, and leave the Fermi level within 0.5 eV of the gap.", "Doping only moves the Fermi level in the static crystal's bands, which is crude at 10²¹ per cm³. Phonon drag and polarons are left out, and whether the crystal can be so doped or so heated isn't calculated.", "The remaining notes are on the crystal's structure and ground state.", "The gap in r²SCAN+rVV10 is typically 20 to 30% too narrow, by our tests."], "caution": "Some of these results are doubtful; see the notes after them.", "structure": {"cell": {"a": 7.422, "b": 14.014, "c": 6.904}, "sites": [["Rb", "8j", 0.1599, 0.3548, 0], ["Sn", "4a", 0, 0, 0.25], ["As", "8j", 0.1826, 0.104, 0]], "relaxed_in": "r²SCAN+rVV10", "starting_structure": "a measured one from the Crystallography Open Database"}, "values": {"net_doping_per_cm3": [1e+18, 1e+19, 1e+20, 1e+21], "seebeck_coefficient_microvolt_per_K": {"300 K": [544, 348, 168, 59], "600 K": [655, 457, 265, 107], "900 K": [692, 521, 326, 150]}, "seebeck_coefficient_with_scattering_by_density_of_states_microvolt_per_K": {"300 K": [481, 285, 106, -1], "600 K": [575, 377, 185, 28], "900 K": [550, 439, 245, 72]}, "seebeck_coefficient_by_axis_microvolt_per_K": {"a": {"300 K": [528, 331, 148, 88], "600 K": [664, 467, 281, 170], "900 K": [733, 564, 371, 206]}, "b": {"300 K": [530, 334, 149, 2], "600 K": [613, 415, 220, 47], "900 K": [656, 475, 279, 107]}, "c": {"300 K": [556, 360, 182, 68], "600 K": [670, 472, 279, 110], "900 K": [696, 527, 331, 147]}}, "conductivity_over_relaxation_time_1e18_per_ohm_m_s": {"300 K": [0.021, 0.21, 1.9, 12], "600 K": [0.015, 0.15, 1.4, 10], "900 K": [0.011, 0.11, 1.1, 8.3]}, "conductivity_over_relaxation_time_by_axis_1e18_per_ohm_m_s": {"a": {"300 K": [0.0075, 0.074, 0.66, 2.9], "600 K": [0.005, 0.05, 0.47, 3.6], "900 K": [0.0042, 0.041, 0.4, 3.7]}, "b": {"300 K": [0.02, 0.19, 1.7, 6.3], "600 K": [0.011, 0.11, 1.0, 4.8], "900 K": [0.0068, 0.066, 0.62, 3.7]}, "c": {"300 K": [0.035, 0.35, 3.4, 28], "600 K": [0.029, 0.29, 2.8, 22], "900 K": [0.022, 0.22, 2.1, 17]}}, "undoped_seebeck_coefficient_microvolt_per_K": {"600 K": -431, "900 K": -337}, "undoped_seebeck_coefficient_with_scattering_by_density_of_states_microvolt_per_K": {"600 K": -967, "900 K": -601}, "undoped_seebeck_coefficient_by_axis_microvolt_per_K": {"a": {"600 K": -648, "900 K": -325}, "b": {"600 K": -140, "900 K": -141}, "c": {"600 K": -465, "900 K": -382}}, "undoped_conductivity_over_relaxation_time_1e18_per_ohm_m_s": {"600 K": 2.1e-05, "900 K": 0.0028}, "undoped_conductivity_over_relaxation_time_by_axis_1e18_per_ohm_m_s": {"a": {"600 K": 9.7e-06, "900 K": 0.0011}, "b": {"600 K": 1.2e-05, "900 K": 0.0013}, "c": {"600 K": 4e-05, "900 K": 0.0059}}, "undoped_carriers_of_each_sign_per_cm3": {"600 K": 470000000000000.0, "900 K": 8.5e+16}, "fermi_level_below_the_valence_band_top_eV": {"300 K": [-0.1, -0.04, 0.04, 0.17], "600 K": [-0.27, -0.15, -0.02, 0.14], "900 K": [-0.47, -0.29, -0.11, 0.1]}, "conductivity_mass_in_electron_masses": {"300 K": [1.4, 1.4, 1.5, 2.3], "600 K": [1.9, 1.9, 2.0, 2.8], "900 K": [2.6, 2.6, 2.7, 3.4]}, "seebeck_mass_in_electron_masses": {"300 K": [1.5, 1.5, 1.6, 2.0], "600 K": [1.7, 1.8, 1.8, 2.0], "900 K": [1.9, 1.9, 1.9, 2.0]}, "highest_power_factor_over_relaxation_time_1e10_W_per_m_K2_s": {"300 K": 5.8, "600 K": 13, "900 K": 19}, "doping_at_that_power_factor_per_cm3": {"300 K": 2e+20, "600 K": 4e+20, "900 K": 7e+20}, "seebeck_coefficient_at_that_power_factor_microvolt_per_K": {"300 K": 122, "600 K": 159, "900 K": 171}, "gap_of_these_bands_eV": 1.28}, "ground_state": {"method": "r²SCAN+rVV10", "program": "dft", "energy_above_hull_meV_per_atom": 0, "magnetic_order": "none"}, "notes_on_the_results": {"notes": ["The undoped crystal's own electrons and holes change the coefficient by 10 μV/K or more up to 10¹⁸ per cm³ at 900 K, and the second set's often at heavier doping and lower temperature too. Those values hang on the gap, and on giving electrons and holes the same relaxation time. r²SCAN usually makes a gap too narrow. HSE06 gives these bands a gap of 1.59 eV.", "The bands have a gap of 1.28 eV, against a gap of 1.27 eV without spin–orbit coupling.", "Within 0.3 eV of their top, the valence bands have maxima at the zone-boundary point k = (0, 1, 0) (one valley), at a point near k = (0, 0, 0.3) (2 valleys, 0.22 eV lower) and at a point near k = (0, 1, 0.27) (2 valleys, 0.28 eV lower). Here k is in the reciprocal axes of the conventional cell. Valleys with a barrier of under 15 meV between them count as one. Where two bands cross, the interpolation can make the crossing look like a valley.", "The sums count the calculated bands' states within 1.2 eV of the band edges, with BoltzTraP2's limit on the Fermi function's argument (fd._FD_XMAX) set to 60. For the second set, our script finds the mean squared velocity at each energy in bins of 0.005 meV, on up to eight randomly shifted k-meshes.", "BoltzTraP2 interpolated the bands from 295 k-points that symmetry leaves distinct, and misses further points near the edges by about 2 meV. As a check, the sums were repeated with those further points in the interpolation, with other random shifts. That changes the given tables of Seebeck coefficients and conductivities by 2% or less, with a coefficient's size taken as at least 86 μV/K and at most 500.", "The undoped values hang on the gap, and the coefficient above all on the assumption that electrons and holes have the same relaxation time. At 600 and 900 K they hold only for a perfect crystal, since a real one's defects can outnumber so few carriers. At 300 K so few carriers cross the gap that they aren't given."]}, "run_times": {"this_property": ["r²SCAN single point, 2 runs (10 atoms): 9 s (32 k-points) and 14 s (135 k-points) on 4 vCPUs (AMD EPYC).", "r²SCAN single point with band energies (10 atoms, 32 k-points, bands at 61 k-points): 9 s on 16 vCPUs (AMD EPYC).", "r²SCAN single point with band energies, 2 runs (10 atoms, 32 k-points): 10 s (bands at 11 k-points) and 17 s (bands at 23 k-points) on 4 vCPUs (AMD EPYC).", "r²SCAN+SOC single point with band energies, 3 runs (10 atoms, 32 k-points): from 18 s (bands at 30 k-points) to 55 s (bands at 169 k-points) on 16 vCPUs (AMD EPYC), summing to 2.1 min.", "BoltzTraP2, band interpolation and Boltzmann transport, 2 runs (10 atoms, 7 bands): 8 s (295 irreducible k-points) and 11 s (335 irreducible k-points) on 4 vCPUs (AMD EPYC).", "BoltzTraP2, band interpolation and search for valleys (10 atoms, 7 bands, 295 irreducible k-points): 2 s on 4 vCPUs (Intel Xeon).", "Together these used 40 vCPU-minutes."]}}